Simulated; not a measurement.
{"formula": "SrNi4Sn6", "space_group": "I-42m", "property": "plasma frequency and Fermi velocity", "method": {"name": "r²SCAN", "program": "The DFT code and BoltzTraP2 26.3.1", "known_error": "In our tests on 28 metals, its plasma frequencies missed the measured ones by 13% in the median and were mostly too high, most of all in the magnets Fe and FeSn, at 1.7 and 2.6 times the measured."}, "notes": ["BoltzTraP2 interpolated the bands from 1470 irreducible k-points. The sums over the Fermi surface are at 300 K, without spin–orbit coupling. The plasma frequency is Drude's, unscreened. All electrons are taken to have one mean free path λ, which isn't calculated. Correlations that make electrons heavier are left out."], "structure": {"cell": {"a": 6.819, "c": 9.433}, "sites": [["Sr", "2a", 0, 0, 0], ["Ni", "8i", 0.161, 0.161, 0.416], ["Sn", "4c", 0, 0.5, 0], ["Sn", "8i", 0.1886, 0.1886, 0.699]], "relaxed_in": "r²SCAN", "starting_structure": "a calculated one from the Open Quantum Materials Database"}, "values": {"plasma_frequency_eV": 3.75, "rms_fermi_velocity_1e5_m_per_s": 4.51, "resistivity_times_mean_free_path_1e-16_ohm_m2": 17.0, "lowest_plasma_frequency_eV": 3.46, "highest_plasma_frequency_eV": 3.88, "resistivity_times_mean_free_path_along_best_axis_1e-16_ohm_m2": 16.0, "resistivity_times_mean_free_path_along_worst_axis_1e-16_ohm_m2": 19.6}, "ground_state": {"method": "r²SCAN", "program": "dft", "energy_above_hull_meV_per_atom": 95, "magnetic_order": "none"}, "notes_on_the_results": {"notes": ["The plasma frequency is 3.88 eV in the ab plane and 3.46 along c, with a root mean square of 3.75. On their own k-mesh, these sums have 0.53 states per eV and atom at the Fermi level.", "The resistivity times λ is 16.0 × 10⁻¹⁶ Ω m² in the ab plane and 19.6 along c, with a harmonic mean of 17.0."]}, "run_times": {"this_property": ["r²SCAN single point with band energies (11 atoms, 192 k-points, bands at 40 k-points): 37 s on 4 vCPUs (Intel Xeon).", "r²SCAN single point with band energies, 9 runs (11 atoms, 192 k-points): from 14 s (bands at 102 k-points) to 77 s (bands at 550 k-points) on 16 vCPUs, summing to 5.9 min.", "BoltzTraP2, band interpolation and Boltzmann transport, 5 runs (11 atoms): from 4 s (6 bands, 40 irreducible k-points) to 14 s (7 bands, 1,470 irreducible k-points) on 4 vCPUs (AMD EPYC), summing to 34 s.", "Together these used 1.7 vCPU-hours."]}}